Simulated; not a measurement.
{"formula": "CaWO4", "space_group": "I4_1/a", "property": "the optical frequencies, with the atoms that move in each", "method": {"name": "lattice dynamics at Γ, starting from the crystal as relaxed in vdW-DF-cx", "program": "VASP 6.6.1", "run_in": "vdW-DF-cx", "as_run": ["VASP calculated the vibrations at Γ from displacements in vdW-DF-cx, for the relaxed crystal."], "in_general": "The harmonic frequencies at the zone centre of the primitive cell are calculated in the ground state's own method and magnetic order, for a metal or an insulator. They leave out the longitudinal shift, anharmonicity and the rest of the zone, so they can't show that a crystal is stable. Against 15 or more crystals' measurements, r²SCAN's and HSE06's highest frequency was typically 2 or 3% off, more if soft. Our DFT code gives the force constants, or VASP the forces on displaced atoms, from which our own scripts take them. The scripts impose the crystal's symmetry and the acoustic sum rule, and find the modes."}, "notes": ["VASP calculated the vibrations at Γ from displacements in vdW-DF-cx, for the relaxed crystal."], "values": {"lowest_optical_vibration_at_Γ_in_cm⁻¹": 78, "highest_vibration_at_Γ_without_the_longitudinal_shift_in_cm⁻¹": 904}, "structure": {"origin_choice": 2, "cell": {"a": 5.231, "c": 11.291}, "sites": [["Ca", "4a", 0, 0.25, 0.125], ["W", "4b", 0, 0.25, 0.625], ["O", "16f", 0.156, 0.0076, 0.7118]], "relaxed_in": "vdW-DF-cx", "starting_structure": "a measured one from the Crystallography Open Database"}, "notes_on_the_results": {"notes": ["Optical vibrations at Γ in cm⁻¹, each with the element that has the largest share of its kinetic energy: 78 (84% W), 116 (×2, 81% W), 134 (×2, 95% O), 171 (52% Ca), 192 (×2, 92% Ca), 198 (×2, 82% Ca), 212 (100% O), 220 (93% Ca), 231 (67% O), 262 (100% O), 275 (×2, 92% O), 299 (×2, 90% O), 322 (100% O), 326 (95% O), 390 (98% O), 397 (×2, 97% O), 426 (97% O), 434 (100% O), 773 (91% O), 782 (×2, 88% O), 790 (×2, 89% O), 826 (88% O), 898 (100% O), 904 (100% O). In a polar crystal these are the transverse frequencies.", "Each element's frequency in cm⁻¹, if one of its atoms moved in every primitive cell, all in step, with the other atoms held, as a root mean square over sites and directions: Ca 200, W 291 and O 519. The root mean square of all the frequencies at Γ, with the three acoustic ones as zero, is 448 cm⁻¹."]}, "run_times": {"this_calculation": ["VASP, vdW-DF-cx forces in one displaced cell for Γ phonons, 10 runs (12 atoms, 75 k-points): 2.4 to 4.0 min each on 16 vCPUs, summing to 34 min."]}}